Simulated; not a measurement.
{"formula": "LiH", "space_group": "Fm-3m", "property": "the optical frequencies, with the atoms that move in each", "method": {"name": "lattice dynamics at Γ, starting from the crystal as relaxed in LAK", "program": "VASP 6.6.1", "run_in": "LAK", "as_run": ["VASP calculated the vibrations at Γ from displacements in LAK, for the relaxed crystal."], "in_general": "The harmonic frequencies at the zone centre of the primitive cell are calculated in the ground state's own method and magnetic order, for a metal or an insulator. They leave out the longitudinal shift, anharmonicity and the rest of the zone, so they can't show that a crystal is stable. Against 15 or more crystals' measurements, r²SCAN's and HSE06's highest frequency was typically 2 or 3% off, more if soft. Our DFT code gives the force constants, or VASP the forces on displaced atoms, from which our own scripts take them. The scripts impose the crystal's symmetry and the acoustic sum rule, and find the modes."}, "notes": ["VASP calculated the vibrations at Γ from displacements in LAK, for the relaxed crystal."], "values": {"lowest_optical_vibration_at_Γ_in_cm⁻¹": 626, "highest_vibration_at_Γ_without_the_longitudinal_shift_in_cm⁻¹": 626}, "structure": {"cell": {"a": 4.02}, "sites": [["Li", "4a", 0, 0, 0], ["H", "4b", 0.5, 0.5, 0.5]], "relaxed_in": "LAK", "starting_structure": "a measured one, of the deuterated compound, from the Crystallography Open Database"}, "notes_on_the_results": {"notes": ["Optical vibrations at Γ in cm⁻¹: 626 (×3). Its kinetic energy is 87% H and 13% Li. In a polar crystal these are the transverse frequencies.", "Each element's frequency in cm⁻¹, if one of its atoms moved in every primitive cell, all in step, with the other atoms held, as a root mean square over sites and directions: Li 223 and H 585. That leaves out the forces between an atom and its own copies, the nearest 2.8 Å away, so an atom that moved alone could be far faster. The root mean square of all the frequencies at Γ, with the three acoustic ones as zero, is 443 cm⁻¹."]}, "run_times": {"this_calculation": ["VASP, LAK forces in one displaced cell for Γ phonons, 4 runs (2 atoms, 8×8×8 k-mesh): 9 to 21 s each on 16 vCPUs, summing to 62 s."]}}